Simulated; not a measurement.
{"formula": "BaCu2SiSe4", "space_group": "I222", "property": "Bader charges", "method": {"name": "r²SCAN+rVV10, with Bader's analysis of the density", "program": "our DFT code", "known_error": "In our tests on over 100 crystals, our DFT code's and VASP's mean charges of an element differed by 0.01 e in the median, and by about 0.3 e at most, in perchlorates, where our DFT code's match a calculation with all the electrons."}, "notes": ["A Bader charge is not an oxidation state: in a salt it's usually smaller, and in an alloy it also counts how the atoms share the space.", "Our own script averages the atoms' charges, and gives any maximum of the density on a bond between two like atoms of a non-metal or metalloid to those atoms.", "The remaining notes are on the crystal's structure and ground state.", "r²SCAN+rVV10 puts Cu's and Ag's filled d levels too high, so such a compound's gap is typically 0.6 to 1.1 eV too narrow, and can close."], "caution": "The crystal's structure or ground state is in some doubt; see the notes after the results.", "values": {"mean_charges_e": {"Ba": 1.49, "Cu": 0.33, "Si": 2.2, "Se": -1.09}, "mean_basin_volumes_Å3": {"Ba": 27.2, "Cu": 16.9, "Si": 8.3, "Se": 32.1}}, "structure": {"cell": {"a": 6.44, "b": 7.485, "c": 8.227}, "sites": [["Ba", "2a", 0, 0, 0], ["Cu", "4j", 0, 0.5, 0.158], ["Si", "2c", 0, 0, 0.5], ["Se", "8k", 0.2053, 0.1764, 0.6606]], "relaxed_in": "r²SCAN+rVV10", "starting_structure": "a calculated one, made by putting other elements into a structure from the Materials Project or the Crystallography Open Database and relaxing it with the learned potential PET-OMat"}, "ground_state": {"method": "r²SCAN+rVV10", "program": "our DFT code", "energy_above_hull_meV_per_atom": 52, "magnetic_order": "none"}, "notes_on_the_results": {"notes": ["The remaining notes are on the crystal's structure and ground state.", "Another structure of this formula, one from our own calculations in space group Ama2, lies 41 meV per atom below the crystal."]}, "run_times": {"this_property": ["Our DFT code, r²SCAN+rVV10 single point with Bader charges (8 atoms, 6×6×6 k-mesh): 36 s on 4 vCPUs (AMD EPYC)."]}}